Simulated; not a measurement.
{"formula": "NdCuGe2", "space_group": "Cmcm", "property": "Seebeck coefficient against doping and temperature", "of": {"carriers": "holes"}, "method": {"name": "Boltzmann equation at a constant relaxation time, on r²SCAN's bands with spin–orbit coupling", "program": "VASP 6.6.1 and BoltzTraP2 26.3.1", "known_error": "In our tests on six undoped semimetals at 300 K, it had the wrong sign in four, and missed the measured coefficients by 9 to 177 μV/K. In later tests with our DFT code on ScAs and WSi₂, whose bands overlap by over 1 eV, it had the right signs, and missed their small coefficients by up to 7 μV/K. Our only test on a doped crystal whose bands overlap by over 0.1 eV in r²SCAN was Cu₃SbSe₄, which is really a semiconductor, and there it missed measured coefficients by up to 340 μV/K."}, "notes": ["The bands are VASP's, with its own PAW files, since our DFT code can't give spin–orbit coupling with the PAW files that we made to hold 4f in the core. So their gap without the coupling can differ from the ground state's.", "Each mass is that of one parabolic band with as many holes and the same conductivity or Seebeck coefficient. Those are of the holes alone, and count the undoped crystal's own among them.", "The values without an axis are for grains of all orientations side by side.", "While one sign of carrier conducts, the coefficient depends on how the relaxation time changes with energy, and not on its length. The second set of values has scattering in proportion to the density of states, which in doped crystals missed measurements by more, nearly always falling short, and sometimes had the wrong sign. Among undoped semimetals it had the measured sign in CoSi, NbP, NbAs, TaAs and ScAs, but on r²SCAN's bands not in Fe₂VAl.", "Doping only moves the Fermi level in the static crystal's bands, which is crude at 10²¹ per cm³. Phonon drag and polarons are left out, and whether the crystal can be so doped or so heated isn't calculated.", "The remaining notes are on the crystal's structure and ground state.", "Nd is calculated as trivalent, with its 4f electrons held in the core, so their moment and levels are left out. Its PAW file is pslibrary's, regenerated with an added f projector that was set by agreement with VASP."], "caution": "Some of these results are doubtful; see the notes after them.", "structure": {"cell": {"a": 4.266, "b": 17.233, "c": 4.193}, "sites": [["Nd", "4c", 0, 0.1042, 0.25], ["Cu", "4c", 0, 0.324, 0.25], ["Ge", "4c", 0, 0.4609, 0.25], ["Ge", "4c", 0, 0.7509, 0.25]], "relaxed_in": "r²SCAN", "starting_structure": "a calculated one from the Materials Project"}, "values": {"seebeck_coefficient_microvolt_per_K": null}, "ground_state": {"method": "r²SCAN", "program": "our DFT code", "energy_above_hull_meV_per_atom": 7, "magnetic_order_without_4f_moments": "none"}, "notes_on_the_results": {"notes": ["The interpolation misses further points by about 21 meV, which is more than our check allows. So the figures are only a guide, and aren't counted as this crystal's values.", "The undoped crystal's own electrons and holes change the coefficient by 10 μV/K or more up to 10²¹ per cm³ at 300 K, up to 10²¹ at 600 K and up to 10²¹ at 900 K, and the second set's often at heavier doping and lower temperature too. Those values, of which some even have their sign reversed, hang on the overlap, and on giving electrons and holes the same relaxation time. r²SCAN can close a real gap.", "The bands have an overlap of 0.68 eV, against an overlap of 0.87 eV without spin–orbit coupling. A narrow gap or an overlap can change much with the method, and these results with it. The 4f electrons of Nd are held in the core. That leaves out their moments, which would scatter the carriers, and their levels, which may lie in the gap and trap them.", "Within 0.3 eV of their top, the valence bands have maxima at a point near k = (0, 0, 0.2) (2 valleys), at a point near k = (0.22, 0.89, 0.17) (4 valleys, 0.14 eV lower), at a point near k = (0.12, 1, 0.1) (4 valleys, 0.18 eV lower) and at a point near k = (0.09, 0.99, 0) (2 valleys, 0.26 eV lower). Here k is in the reciprocal axes of the conventional cell. Valleys with a barrier of under 15 meV between them count as one.", "BoltzTraP2 interpolated the bands from 781 k-points that symmetry leaves distinct, and misses further points in and around the overlap by about 21 meV.", "If the real crystal has a gap, even HSE06 may leave it too narrow or closed, since the structure was relaxed without one, which can move the bonds that set it.", "The undoped values hang on the overlap, and the coefficient above all on the assumption that electrons and holes have the same relaxation time.", "The highest power factor is sought among the dopings of 10¹⁷ to 10²¹ per cm³ that give the coefficient the carriers' own sign, and leave the Fermi level within 0.5 eV of the overlap. At 300 and 600 K it is still rising at one of those limits. At 900 K there is no such doping. At 300 and 600 K its coefficient is under 100 μV/K in size, so the carriers' own conduction of heat would leave a poor thermoelectric."]}, "run_times": {"this_property": ["VASP, r²SCAN single point (8 atoms, 36 k-points, light settings): 54 s on 4 vCPUs (AMD EPYC).", "VASP, r²SCAN single point (8 atoms, 320 k-points): 2.2 min on 16 vCPUs (AMD EPYC).", "VASP, r²SCAN single point with band energies (8 atoms, 270 k-points, bands at 655 k-points): 9.1 min on 16 vCPUs (Intel Xeon).", "VASP, r²SCAN+SOC single point with band energies, 4 runs (8 atoms, 320 k-points): from 21 min (bands at 56 k-points) to 61 min (bands at 258 k-points) on 16 vCPUs (AMD EPYC), summing to 3.2 h.", "BoltzTraP2, band interpolation and Boltzmann transport (8 atoms, 20 bands, 781 irreducible k-points): 43 s on 4 vCPUs (AMD EPYC).", "BoltzTraP2, band interpolation and search for valleys (8 atoms, 20 bands, 781 irreducible k-points): 29 s on 4 vCPUs (AMD EPYC).", "Together these used 54 vCPU-hours."]}}